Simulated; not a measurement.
{"formula": "Sc2CuSe", "space_group": "Cmcm", "property": "orbital make-up of the electronic states", "method": {"name": "r²SCAN, with Löwdin's projections of the states", "program": "our DFT code", "known_error": "In our tests on 61 crystals, our DFT code and VASP agreed within 0.05 eV on a centre and 1 point on a share nine times in ten, but another choice of orbitals often changes a share by 10 to 60% of itself, and typically moves a centre by 0.1 eV, or by 0.3 for an early metal's d and 0.7 for a metal's p."}, "notes": ["Our DFT code projects the states on free atoms' orbitals, made orthogonal by Löwdin's method, and our own script averages over energy, so counts and shares are approximate.", "A shell's centre is the mean energy of the middle 80% of its filled states, over all its element's atoms, and its marks are the means around their 10% and 90% points. Its count includes its share of the bonds, so a formally empty shell has one too.", "Energies are from the Fermi level, and states are counted down to −12 eV, or −17 for Sc 3d and Se 4p. A shell may have gaps between its marks, so its centre is a mean and needn't be a level. Weight in a distant band can pull a mark far out, and the centre too.", "Densities of states are of both spins, and are converged to about 5%, except beside narrow peaks and in dips. Those at the Fermi level are averaged over about 0.1 eV, so beside a steep edge they take in its tail.", "The rest of the states lies in shells that aren't named, such as most elements' outer s, or in no orbital, as between the atoms. Most metals' empty p shells aren't projected on, so their neighbours' counts and shares take in part of that weight.", "The d shell of Sc is wide enough to take in part of the neighbours' states, so its weight in the filled states and at the Fermi level can be too high.", "These states are calculated without spin–orbit coupling, which would split Se 4p."], "values": {"filled_shells": {"Sc 3d": {"electrons_per_atom": 1.9, "centre_eV": -2.21, "lower_mark_eV": -6.1, "upper_mark_eV": -0.2}, "Cu 3d": {"electrons_per_atom": 9.7, "centre_eV": -3.33, "lower_mark_eV": -3.9, "upper_mark_eV": -2.7}, "Se 4p": {"electrons_per_atom": 4.8, "centre_eV": -4.85, "lower_mark_eV": -6.3, "upper_mark_eV": -3.4}}, "states_at_the_fermi_level_per_eV_per_atom": 0.53, "mean_states_per_eV_per_atom_in_ranges_from_the_fermi_level": {"−1.5 to 0 eV": 0.47, "−0.3 to 0 eV": 0.62, "0 to 0.3 eV": 0.55, "0 to 1.5 eV": 0.88}, "shares_at_the_fermi_level_percent": {"Sc 3d": 74, "Cu 3d": 4, "Se 4p": 3, "the rest": 19}, "states_at_the_fermi_level_per_eV_per_atom_of_its_element": {"Sc 3d": 0.79, "Cu 3d": 0.085, "Se 4p": 0.059}}, "structure": {"cell": {"a": 3.73, "b": 21.272, "c": 3.852}, "sites": [["Sc", "4c", 0, 0.0648, 0.25], ["Sc", "4c", 0, 0.3253, 0.25], ["Cu", "4c", 0, 0.4602, 0.25], ["Se", "4c", 0, 0.1929, 0.25]], "relaxed_in": "r²SCAN", "starting_structure": "a calculated one from the Alexandria database"}, "ground_state": {"method": "r²SCAN", "program": "our DFT code", "energy_above_hull_meV_per_atom": 18, "magnetic_order": "none"}, "notes_on_the_results": {"notes": ["Within 1.5 eV of the Fermi level the density of states, per eV and atom and averaged over about 0.1 eV, is highest (1.11) at +1.45 eV. Within 1.5 eV of the Fermi level it is lowest (0.13) at the lower end of that range."]}, "run_times": {"this_property": ["Our DFT code, r²SCAN single point with density of states (8 atoms, 900 k-points, 5,508-point k-mesh for the density of states): 45 s on 16 vCPUs (AMD EPYC)."]}}